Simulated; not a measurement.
{"material": "amorphous SiO₂/largely crystalline HfO₂ with an oxide layer of 50% La and 50% Lu, at 3.6×10¹⁴ cations/cm²", "family": "thinner and thicker dipole layers between amorphous silica and largely crystalline hafnia", "design": {"dopant": "Lu", "codopant": "La", "share": 50, "cations": 4}, "added_cations_1e14_per_cm2": {"La": 1.81, "Lu": 1.81}, "method": "Learned potentials made this structure. NEP89 quenched the two films, and PET-MAD relaxed them, and then, with every mass set to 25 u, melted the middle of the stack at 5000 K, held it at 3200 K for 4.5 ps, cooled it to 1400 K in 9 ps and then to 100 K, and relaxed it. r²SCAN at 500 eV (PAW, Γ point, dipole correction) then relaxed it for up to 12 steps, towards 0.12 eV/Å. Atoms tagged 0 stayed where the potentials put them, and those tagged 2 moved as one body. The undoped stacks' and crystalline oxides' values were calculated beforehand in the DFT code, with the same PAW files. A threshold shift is the vacuum step of a blank, which is the same stack with a layer of HfO₂, less this stack's. The blank's layer has as many cations as this one. What HSE06 adds to the blank is taken from a blank with eight. No cell was tested for whether bonds still join the silica to the hafnia.", "check_against_measurements": "At this dose the method failed its check. With La, Al and Y, mean shifts from the blank were 0.165 V off, where predicting no shift gives 0.166, though the three came out in the measured order. From the stack with no layer, which wasn't the check's zero, they were 0.05 V off. The measured values were interpolated or scaled from other doses, and the other elements and quantities are unchecked at this one. Measured with La alone, in other stacks: −55 mV for each 10¹⁴/cm² (Suarez-Segovia et al., IEEE Electron Device Letters), and −0.35 V from a cap of unknown dose (Sato et al., VLSI Symposium 2008). No measured shift was compared for Lu.", "limits": "There is no silicon channel, gate metal or fixed charge, and the layer was put at the interface by hand. The potentials have no explicit long-range electrostatics. PET-MAD's energies favour large dipoles more than r²SCAN's do, so it probably exaggerates differences between layers. The slab's free faces can set its gap. The melt's height is fixed by an assumed volume for each oxide, which the added thickness mostly repeats.", "note": "This is one small glass. Its step scatters from glass to glass by 0.6 to 1.2 V, depending on the layer, so only the mean of many is a prediction. A state's shares are as the DFT code divides it among the atoms, and another division would give other shares.", "zero_of_the_shifts": "The blank only adds HfO₂ to HfO₂, which should shift nothing, yet its vacuum step lies 0.21 ± 0.05 V from that of the stack with no layer, for an unknown cause. So the zero of these shifts is unsure by about that much, and those from the blank were mostly more negative than the measured ones.", "threshold_shift_of_all_cells_V": {"mean": -0.319, "standard_error": 0.07, "cells": 128, "mean_from_the_stack_with_no_layer": -0.106}, "r2SCAN": {"vacuum_step_hafnia_less_silica_eV": -2.302, "slab_gap_eV": 3.097, "highest_filled_state_shares": {"Si": 0.04, "O": 0.91, "Hf": 0.0, "La": 0.0, "Lu": 0.05}, "lowest_empty_state_shares": {"Si": 0.0, "O": 0.51, "Hf": 0.49, "La": 0.0, "Lu": 0.0}, "threshold_shift_V": 0.133, "largest_force_left_eV_per_angstrom": 0.085, "dopants": {"La": {"effective_coordination_number": 5.26, "oxygen_bond_angstrom": 2.465, "share_of_its_oxygens_on_Si": 0.58, "share_of_its_oxygens_on_Hf": 0.5}, "Lu": {"effective_coordination_number": 5.13, "oxygen_bond_angstrom": 2.176, "share_of_its_oxygens_on_Si": 0.78, "share_of_its_oxygens_on_Hf": 0.44}}, "Si_O_Si_bridges": 39, "oxygens_on_one_Si": 18, "O_O_bonds": 0}, "structure_from_the_learned_potentials": {"cell_angstrom": [10.5, 10.5, 28.0], "elements": "Si Si O O Si O Si O Si Si O O O O O O Si O O Si O O Si O O O O O Si O O O O Si O O Si Si O O Si O Si Si O O Si Si O O O O O O Si O O O O O O O Si O O Si O Si Si O O Si O O O O O O Hf O Hf O O O Hf O O O O O O O Hf O O Hf O O O Hf O Hf Hf Hf Hf O Hf O Hf Hf O Hf O O O O O Hf O O Hf Hf O O Hf Hf O O O O O O O O O Hf Hf O O O Hf O Hf Hf O La O O O Lu La Lu O O", "tags": "0101000011100001110111100100111111100110000111000101011000111001111011102221111221112111112212221111212212212112212121122121211112111222112111121111111111", "positions_angstrom": [[4.026, 0.804, 6.08], [5.018, 3.5, 17.038], [7.85, 9.579, 5.234], [5.631, 7.336, 12.155], [6.425, 9.243, 5.992], [7.815, 1.216, 8.448], [9.622, 6.257, 5.909], [5.628, 2.714, 8.728], [5.268, 6.954, 13.676], [2.58, 2.704, 10.564], [1.229, 5.561, 11.677], [0.784, 2.546, 5.389], [5.471, 4.987, 5.441], [0.204, 5.222, 5.209], [9.85, 6.064, 7.528], [5.802, 7.593, 9.504], [6.916, 2.12, 9.505], [1.972, 9.946, 9.515], [6.724, 6.075, 7.501], [6.723, 6.274, 9.127], [10.332, 4.444, 9.613], [3.452, 3.94, 10.02], [2.421, 6.279, 14.756], [9.876, 7.841, 5.562], [8.093, 5.905, 5.4], [3.634, 6.491, 10.702], [2.8, 4.302, 5.329], [1.184, 4.244, 7.402], [4.822, 7.585, 10.76], [3.711, 1.812, 11.315], [1.509, 6.341, 9.109], [2.029, 1.96, 9.245], [10.284, 2.557, 14.404], [4.736, 4.044, 9.012], [5.746, 5.089, 9.675], [3.598, 0.368, 7.614], [8.024, 10.09, 8.358], [2.022, 6.483, 10.646], [6.128, 5.69, 14.202], [4.524, 2.376, 5.924], [1.084, 0.961, 5.692], [5.212, 10.276, 5.608], [9.383, 9.387, 5.804], [8.81, 10.034, 11.408], [2.198, 7.255, 15.999], [3.66, 6.673, 13.81], [1.238, 4.073, 5.79], [2.177, 0.593, 8.402], [4.113, 4.438, 7.581], [7.286, 2.277, 13.093], [6.049, 7.687, 5.593], [8.811, 6.763, 14.359], [2.629, 0.649, 5.212], [8.355, 9.607, 9.887], [6.563, 1.021, 12.349], [6.734, 9.429, 7.594], [9.28, 9.691, 7.409], [1.032, 0.646, 7.28], [7.824, 3.253, 10.098], [1.395, 2.88, 11.658], [1.629, 8.014, 11.152], [10.432, 10.447, 5.111], [4.257, 4.004, 6.024], [7.51, 10.208, 12.412], [9.386, 4.293, 12.779], [2.516, 9.321, 10.887], [9.675, 0.922, 11.505], [0.467, 5.274, 8.422], [3.595, 0.955, 12.652], [4.1, 9.04, 10.799], [5.122, 0.615, 13.077], [6.55, 6.152, 5.907], [5.493, 9.751, 22.077], [7.959, 8.332, 20.734], [2.943, 9.875, 22.19], [1.484, 10.162, 18.568], [0.217, 5.307, 17.014], [0.213, 1.22, 20.152], [0.358, 1.322, 17.995], [10.466, 9.902, 22.233], [9.795, 1.328, 21.88], [5.941, 7.24, 17.137], [0.095, 8.197, 20.117], [5.432, 8.055, 19.924], [9.562, 4.666, 21.747], [2.448, 10.288, 12.244], [2.425, 4.7, 15.266], [9.331, 0.067, 17.755], [9.092, 2.673, 18.155], [0.05, 4.935, 19.984], [3.054, 6.532, 22.118], [7.983, 4.48, 20.563], [8.385, 3.182, 14.488], [0.558, 2.991, 22.027], [8.428, 6.358, 22.208], [6.714, 9.936, 20.507], [6.34, 1.231, 10.759], [5.787, 8.134, 14.701], [5.26, 5.367, 19.948], [10.347, 7.317, 15.606], [5.522, 1.276, 20.271], [4.491, 6.796, 18.466], [4.198, 8.214, 21.629], [1.888, 2.987, 20.501], [3.736, 1.432, 15.787], [2.711, 8.241, 20.214], [1.599, 9.938, 20.584], [4.437, 5.031, 17.287], [4.25, 1.028, 21.881], [7.459, 1.331, 17.499], [8.293, 6.478, 18.82], [9.62, 8.007, 21.785], [0.368, 6.418, 22.089], [0.256, 8.117, 17.498], [2.788, 4.779, 20.274], [5.082, 2.974, 15.501], [5.775, 1.718, 22.889], [2.214, 4.625, 17.356], [3.786, 8.606, 17.7], [8.645, 2.938, 22.589], [6.924, 6.306, 20.691], [9.234, 4.712, 18.198], [8.034, 0.848, 21.159], [1.306, 3.149, 18.476], [4.317, 4.915, 21.783], [5.235, 9.12, 16.409], [6.308, 3.017, 17.88], [8.129, 4.691, 16.196], [2.469, 6.276, 18.463], [3.474, 2.992, 21.952], [5.568, 0.571, 16.635], [3.543, 2.758, 17.39], [0.926, 6.298, 14.083], [5.546, 6.744, 22.065], [2.728, 1.123, 20.36], [1.681, 6.442, 20.52], [7.286, 6.45, 15.649], [3.558, 9.862, 15.529], [6.006, 4.271, 22.569], [1.642, 0.914, 16.407], [1.947, 9.236, 16.798], [7.113, 9.864, 18.496], [8.966, 8.521, 18.317], [6.835, 2.785, 21.649], [0.55, 9.121, 15.124], [0.405, 0.372, 13.655], [8.463, 7.968, 16.496], [8.045, 1.666, 15.707], [9.702, 8.93, 12.172], [0.97, 4.142, 13.361], [9.354, 6.6, 11.825], [9.634, 3.061, 10.943], [2.848, 1.637, 13.928], [8.059, 6.394, 9.995]]}, "structure_after_r2SCAN": {"cell_angstrom": [10.5, 10.5, 28.0], "elements": "Si Si O O Si O Si O Si Si O O O O O O Si O O Si O O Si O O O O O Si O O O O Si O O Si Si O O Si O Si Si O O Si Si O O O O O O Si O O O O O O O Si O O Si O Si Si O O Si O O O O O O Hf O Hf O O O Hf O O O O O O O Hf O O Hf O O O Hf O Hf Hf Hf Hf O Hf O Hf Hf O Hf O O O O O Hf O O Hf Hf O O Hf Hf O O O O O O O O O Hf Hf O O O Hf O Hf Hf O La O O O Lu La Lu O O", "tags": "0101000011100001110111100100111111100110000111000101011000111001111011102221111221112111112212221111212212212112212121122121211112111222112111121111111111", "positions_angstrom": [[4.026, 0.804, 6.08], [5.172, 3.376, 16.796], [7.85, 9.579, 5.234], [5.703, 7.464, 12.008], [6.425, 9.243, 5.992], [7.815, 1.216, 8.448], [9.622, 6.257, 5.909], [5.628, 2.714, 8.728], [5.389, 6.933, 13.481], [2.64, 2.668, 10.477], [1.506, 5.411, 11.59], [0.784, 2.546, 5.389], [5.471, 4.987, 5.441], [0.204, 5.222, 5.209], [9.85, 6.064, 7.528], [5.914, 7.637, 9.398], [6.911, 2.106, 9.496], [1.894, 9.986, 9.54], [6.724, 6.075, 7.501], [6.781, 6.271, 9.105], [10.324, 4.518, 9.662], [3.517, 3.937, 10.045], [2.564, 6.182, 14.536], [9.876, 7.841, 5.562], [8.093, 5.905, 5.4], [3.764, 6.524, 10.516], [2.8, 4.302, 5.329], [1.184, 4.244, 7.402], [4.901, 7.661, 10.61], [3.742, 1.678, 11.144], [1.546, 6.326, 9.062], [2.054, 2.018, 9.135], [10.418, 2.482, 14.344], [4.777, 4.067, 9.001], [5.801, 5.098, 9.668], [3.598, 0.368, 7.614], [8.024, 10.09, 8.358], [2.168, 6.416, 10.56], [6.248, 5.641, 13.932], [4.524, 2.376, 5.924], [1.084, 0.961, 5.692], [5.212, 10.276, 5.608], [9.383, 9.387, 5.804], [8.819, 9.944, 11.386], [2.365, 7.11, 15.816], [3.789, 6.634, 13.61], [1.238, 4.073, 5.79], [2.177, 0.593, 8.402], [4.113, 4.438, 7.581], [7.337, 2.229, 12.996], [6.049, 7.687, 5.593], [8.943, 6.632, 14.146], [2.629, 0.649, 5.212], [8.342, 9.574, 9.872], [6.605, 0.968, 12.297], [6.734, 9.429, 7.594], [9.28, 9.691, 7.409], [1.032, 0.646, 7.28], [7.835, 3.222, 10.104], [1.438, 2.744, 11.559], [1.712, 7.925, 11.111], [10.432, 10.447, 5.111], [4.257, 4.004, 6.024], [7.531, 10.143, 12.4], [9.507, 4.158, 12.671], [2.534, 9.272, 10.823], [9.692, 0.83, 11.486], [0.467, 5.274, 8.422], [3.632, 0.895, 12.519], [4.119, 9.083, 10.617], [5.145, 0.598, 13.03], [6.55, 6.152, 5.907], [5.645, 9.585, 21.793], [8.11, 8.165, 20.45], [3.095, 9.708, 21.906], [1.629, 10.023, 18.302], [0.351, 5.159, 16.751], [0.37, 1.076, 19.881], [0.486, 1.176, 17.718], [10.618, 9.736, 21.949], [9.946, 1.162, 21.596], [6.1, 7.08, 16.949], [0.251, 8.03, 19.848], [5.576, 7.88, 19.664], [9.713, 4.499, 21.463], [2.512, 10.186, 12.216], [2.597, 4.592, 15.019], [9.427, -0.078, 17.598], [9.233, 2.532, 17.911], [0.201, 4.767, 19.707], [3.206, 6.366, 21.834], [8.134, 4.314, 20.279], [8.514, 3.117, 14.324], [0.71, 2.825, 21.742], [8.579, 6.191, 21.924], [6.866, 9.77, 20.223], [6.355, 1.167, 10.716], [5.941, 8.044, 14.567], [5.408, 5.186, 19.679], [10.478, 7.178, 15.399], [5.674, 1.109, 19.987], [4.619, 6.646, 18.204], [4.349, 8.048, 21.344], [2.039, 2.821, 20.217], [3.916, 1.319, 15.527], [2.862, 8.075, 19.93], [1.751, 9.771, 20.3], [4.563, 4.893, 17.034], [4.401, 0.862, 21.597], [7.592, 1.2, 17.246], [8.426, 6.312, 18.571], [9.772, 7.84, 21.501], [0.519, 6.251, 21.805], [0.385, 7.988, 17.27], [2.94, 4.613, 19.989], [5.26, 2.873, 15.258], [5.927, 1.552, 22.604], [2.35, 4.482, 17.092], [3.951, 8.469, 17.488], [8.797, 2.771, 22.305], [7.075, 6.14, 20.406], [9.355, 4.56, 17.927], [8.185, 0.681, 20.875], [1.457, 2.983, 18.201], [4.469, 4.749, 21.498], [5.448, 9.026, 16.287], [6.46, 2.91, 17.654], [8.235, 4.568, 15.971], [2.588, 6.122, 18.208], [3.626, 2.826, 21.667], [5.748, 0.498, 16.393], [3.702, 2.612, 17.134], [1.052, 6.19, 13.906], [5.698, 6.578, 21.78], [2.879, 0.957, 20.075], [1.833, 6.275, 20.235], [7.404, 6.347, 15.399], [3.754, 9.758, 15.36], [6.158, 4.104, 22.284], [1.742, 0.756, 16.133], [2.121, 9.1, 16.548], [7.158, 9.657, 18.188], [9.103, 8.371, 18.07], [6.987, 2.618, 21.365], [0.733, 8.959, 14.907], [0.457, 0.299, 13.571], [8.589, 7.847, 16.26], [8.23, 1.506, 15.488], [9.731, 8.838, 12.109], [1.124, 3.997, 13.258], [9.553, 6.494, 11.654], [9.685, 2.946, 10.841], [2.894, 1.644, 13.762], [8.123, 6.387, 9.955]]}, "run_times": ["melt and quench of 2 cells with the learned potential PET-MAD, 64 runs (154 atoms): 2,233 to 4,545 s each on 4 vCPUs (AMD EPYC, Intel Xeon).", "r²SCAN relaxation, 128 runs (154 atoms): 103 to 852 s each on 16 vCPUs (AMD EPYC, Intel Xeon).", "HSE06 single point, 4 runs (154 atoms): 422 to 694 s each on 16 vCPUs (AMD EPYC)."]}